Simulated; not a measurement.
{"material": "amorphous Si₇₇Al₂₃ oxynitride with 8% N", "family": "silicate, aluminate and oxynitride glasses", "design": {"Al": 23, "Mg": 0, "Sr": 0, "La": 0, "Y": 0, "Sc": 0, "Ta": 0, "Ti": 0, "nitrogen": 8}, "nominal_atomic_percent": {"Si": 27.38, "Al": 8.18, "O": 59.29, "N": 5.16}, "method": "A learned potential (a NEP fitted to r²SCAN) cooled 16 melts of about 400 atoms from 3994 K at 7 K/ps in LAMMPS. Anions were kept from pairing in the melts, and any percentage of N in the name is of the anions. The densities and neighbours are the potential's, at 300 K, over the 16 that stayed amorphous. The mean coordination counts the anions around a cation, which lie within 2.4 Å of Al and 2.1 Å of Si, or 0.1 Å more for nitrogen. The neighbours are counted in the same way. The rest are means over small cells, which the potential quenched faster. r²SCAN in the DFT code relaxed the atoms without spin, in a cell whose volume the potential had set, and HSE06 was run on the result. A gap lies between a cell's highest filled and lowest empty levels at Γ, so tail and defect states count. The formation energy is from the elements' crystals and O₂ and N₂ molecules, with no correction. The quench is many orders of magnitude faster than any real melt's, and the glass has no hydrogen or pores, so a deposited film may be denser or lighter. This composition may crystallise, unmix or lose nitrogen when it is really melted.", "check_against_measurements": {"summary": "This method's density was compared with 56 measurements on bulk silicate, aluminate and oxynitride glasses, of which 23 were new after the potential's last refit. It was 4% low on average and 11% low at worst, in the only glass with Ta, and a change between two glasses was off by 3.7% (root mean square). Only one glass had Ti, and every one with nitrogen also had Mg, Sr, Sc, Y or La. The number density is the same quantity over the known mean mass, so it has the same errors. No deposited film was compared, and nor was any gap, formation energy or coordination number.", "properties": {"density": {"bar": "met", "least_change_taken_as_resolved": "8%"}, "number density": {"bar": "met", "least_change_taken_as_resolved": "8%"}}}, "density_g_per_cm3": {"mean": 2.363, "standard_error": 0.015}, "atoms_per_nm3": {"mean": 70.794, "standard_error": 0.455}, "mean_coordination": {"mean": 4.026, "standard_error": 0.004}, "formation_energy_ev_per_atom": {"mean": -2.743, "standard_error": 0.01}, "r2scan_gap_ev": {"mean": 4.558, "standard_error": 0.096}, "hse06_gap_ev": {"mean": 5.555, "standard_error": 0.105}, "each_glass_density_g_per_cm3": [2.455, 2.36, 2.358, 2.388, 2.301, 2.226, 2.382, 2.318, 2.388, 2.378, 2.474, 2.373, 2.326, 2.332, 2.429, 2.324], "neighbours": {"Al": {"O": {"number": 3.688, "distance_angstrom": 1.802}, "N": {"number": 0.415, "distance_angstrom": 1.876}}, "Si": {"O": {"number": 3.55, "distance_angstrom": 1.631}, "N": {"number": 0.452, "distance_angstrom": 1.725}}}, "small_cells": {"asked": 6, "relaxed": 6, "with_hse06": 6, "whose_relaxation_ended_early": 0, "with_crystalline_order": 0}, "run_times": ["a learned potential's quench at 7 K/ps in LAMMPS, 4 melts to a run, 4 runs (397 to 402 atoms): 2,805 to 4,195 s each on 4 vCPUs (AMD EPYC, Intel Xeon).", "a learned potential's quench of 6 small cells in LAMMPS (79 atoms): 268 s on 4 vCPUs (AMD EPYC).", "r²SCAN relaxation, 6 runs (79 to 81 atoms): 24 to 78 s each on 16 vCPUs (Intel Xeon).", "r²SCAN single point, 6 runs (79 to 81 atoms): 7 to 20 s each on 16 vCPUs (Intel Xeon).", "HSE06 single point, 6 runs (79 to 81 atoms): 25 to 47 s each on 16 vCPUs (Intel Xeon)."]}